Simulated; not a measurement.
{"series": "The resistance of the Σ97 (5 5 12)[1-10] symmetric tilt boundary in cubic conductors", "what_changes": "the conductor, and with it any crystal structure and the boundary's lowest form, such as which element lies on its plane", "about": "These values are gathered from the members' own records, and the series may have further members that aren't given here. A pair of members is compared in the methods that have both. The methods disagree on it if two put it in opposite orders, each by more than any stated margin, and it's otherwise too close to tell if one is within that margin. Signs are counted likewise. A percentage is null where the mean size is within the margin. Agreement between methods doesn't show that they're right.", "quantities": [{"quantity": "the specific resistance at 300 K, in fΩ m²", "methods_and_checks": [{"for": ["Mo (bcc)"], "about": "Landauer transmission from plane-wave DFT, in r²SCAN, PBEsol and LAK (the meta-GGA of Lebeda, Aschebrock and Kümmel), across one flat, ordered boundary that r²SCAN relaxed from potentials' proposals. The resistance leaves out the perfect crystals' ballistic one. This method missed its lab check. As a share of what measured polycrystals show for each boundary crossed, which is itself uncertain by up to twofold, the median resistance of clean coincidence boundaries was about 90% in Al, 20% in Cu and 20% in Ni. Against less certain measurements it was about 50% in Au and 80% in Mo. Aluminium's coherent twin resisted 9 times as much as in its one measurement, in each of two programs. Earlier studies by this method missed too, as real boundaries in bulk metals resisted more than the calculated ones."}, {"for": ["Ta (bcc)", "W (bcc)"], "about": "Landauer transmission from plane-wave DFT, in r²SCAN, PBEsol, LAK (the meta-GGA of Lebeda, Aschebrock and Kümmel) and PBEsol+SOC (with spin–orbit coupling), across one flat, ordered boundary that r²SCAN relaxed from potentials' proposals. The resistance leaves out the perfect crystals' ballistic one. This method missed its lab check. As a share of what measured polycrystals show for each boundary crossed, which is itself uncertain by up to twofold, the median resistance of clean coincidence boundaries was about 90% in Al, 20% in Cu and 20% in Ni. Against less certain measurements it was about 50% in Au and 80% in Mo. Aluminium's coherent twin resisted 9 times as much as in its one measurement, in each of two programs. Earlier studies by this method missed too, as real boundaries in bulk metals resisted more than the calculated ones."}], "members": [{"member": "Mo (bcc)", "r²SCAN": 0.739, "PBEsol": 0.71, "LAK": 0.775}, {"member": "Ta (bcc)", "note": "The bicrystal in which it was searched was distorted even in its grains' middles, so thicker grains may have another form.", "r²SCAN": 0.65, "PBEsol": 0.614, "LAK": 0.698, "PBEsol+SOC": 0.624}, {"member": "W (bcc)", "r²SCAN": 1.18, "PBEsol": 1.07, "LAK": 1.41, "PBEsol+SOC": 1.38}], "agreement": {"margin": 0.02, "all methods": {"on_each_member's_sign": {"agree": 3, "disagree": 0}, "on_each_pair's_order": {"agree": 3, "disagree": 0}}, "PBEsol against r²SCAN": {"on_each_member's_sign": {"agree": 3, "disagree": 0}, "on_each_pair's_order": {"agree": 3, "disagree": 0}, "mean_difference": -0.0583, "mean_absolute_difference_as_percent_of_the_mean_size": 6.8, "mean_absolute_difference_in_changes_between_members_as_percent_of_their_mean_size": 15.3}, "LAK against r²SCAN": {"on_each_member's_sign": {"agree": 3, "disagree": 0}, "on_each_pair's_order": {"agree": 3, "disagree": 0}, "mean_difference": 0.105, "mean_absolute_difference_as_percent_of_the_mean_size": 12.2, "mean_absolute_difference_in_changes_between_members_as_percent_of_their_mean_size": 36.6}, "PBEsol+SOC against r²SCAN": {"on_each_member's_sign": {"agree": 2, "disagree": 0}, "on_each_pair's_order": {"agree": 1, "disagree": 0}, "mean_difference": 0.087, "mean_absolute_difference_as_percent_of_the_mean_size": 12.3, "mean_absolute_difference_in_changes_between_members_as_percent_of_their_mean_size": 42.6}}}]}